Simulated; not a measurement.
{"formula": "BaCo2(PO4)2", "space_group": "R-3", "property": "quasiparticle band gap", "method": {"name": "G₀W₀ from r²SCAN, without phonons or spin–orbit coupling, but for the values that name the coupling", "program": "VASP 6.6.1", "known_error": "In our tests on 16 magnetic insulators of 3d metals, G₀W₀ from r²SCAN missed the measured gap, mostly an optical one, by 0.35 eV on average and by 1.1 at worst, and was usually too narrow."}, "notes": ["The d orbitals of Co are filled as in the ground state, but neither r²SCAN nor G₀W₀ has a U.", "The least direct gap is taken within one spin.", "Excitations within a partly filled d shell can absorb light far below this gap.", "VASP gives the quasiparticle levels, in the ground state's magnetic order, and our own scripts extrapolate them in k-points and basis and interpolate them between k-points.", "Coordinates of k are in the reciprocal axes of the conventional cell.", "The remaining notes are on the crystal's structure and ground state.", "r²SCAN+U can choose the wrong magnetic order, or give one to a crystal that really has none."], "caution": "The crystal's structure or ground state is in some doubt; see the notes after the results.", "values": {"band_gap_eV": 2.96, "gap_type": "indirect", "valence_top_at": "near k = (0.33, 0.33, 0)", "conduction_bottom_at": "zone-boundary point k = (0, 0, 1.5)", "least_direct_gap_eV": 3.2, "least_direct_gap_at": "near k = (0.29, 0.26, 0.17)", "numerical_error_eV": 0.14, "band_gap_with_spin_orbit_eV": 2.96, "band_gap_in_r²SCAN_eV": 0.94, "distance_between_the_two_spins'_valence_tops_eV": 1.25, "distance_between_the_two_spins'_conduction_bottoms_eV": 1.82, "quasiparticle_weight_at_valence_top": 0.67, "quasiparticle_weight_at_conduction_bottom": 0.65}, "structure": {"cell": {"a": 4.86, "c": 23.264}, "sites": [["Ba", "3a", 0, 0, 0], ["Co", "6c", 0, 0, 0.1703], ["P", "6c", 0, 0, 0.4256], ["O", "6c", 0, 0, 0.3605], ["O", "18f", 0.0116, 0.309, 0.5526]], "relaxed_in": "r²SCAN+U (U = 2.3 eV on Co)", "starting_structure": "a measured one from the Crystallography Open Database"}, "ground_state": {"method": "r²SCAN+U", "program": "our DFT code", "energy_above_hull_meV_per_atom": 0, "band_gap_eV": 2.86, "magnetic_order": "ferromagnetic", "kind_of_order_is_decided_in_this_method": false}, "notes_on_the_results": {"notes": ["Both edges belong to the minority spin.", "The valence top of the minority spin lies 1.25 eV above the other spin's, and the conduction bottom of the minority spin lies 1.82 eV below the other spin's. The two bottoms lie 1.77 eV apart in r²SCAN+U and 2.66 eV apart in r²SCAN.", "By their charge within the atoms' spheres, at the nearest k-points that were calculated, the states at the top are 82% Co d and 12% O p, and those at the bottom 83% Co d. Those at the other spin's bottom are 23% O s and 10% Co s. At the other spin's bottom, most of the charge lies between the spheres. In these runs r²SCAN's own gap is 0.94 eV. The electrons' permittivity ε∞, in the RPA on r²SCAN's orbitals, is 3.3 on the finest mesh. The quasiparticles' weights Z are 0.67 at the top and 0.65 at the bottom.", "Convergence: meshes of 8, 16 and 25 k-points, with the screening and the empty bands cut off at 100 eV, put the two edge states 3.33 eV apart. Extrapolating the mesh changes that by +0.03 eV, and extrapolating the basis by −0.40 eV. These steps are numerical, and only their sum is G₀W₀'s gap. The basis's effect was found on a coarse mesh, with cutoffs of up to 350 eV, and carried to these states by a fit on their orbitals. The gap's numerical error is about ±0.14 eV, mostly from the basis. The error of the conduction bottoms' distance is about ±0.16 eV.", "With spin–orbit coupling and the spins along c, the gap is 2.96 eV and the two spins' conduction bottoms lie 1.81 eV apart. The shifts are those of like states in self-consistent r²SCAN+U, at the edges' k-points and others near them in energy. That run has a U of 4 eV, starts from the collinear filling of the d orbitals, and tries no other.", "The remaining notes are on the crystal's structure and ground state.", "The magnetic order is undecided, since the lowest states are too close to rank with confidence."]}, "run_times": {"this_property": ["Our DFT code, r²SCAN+U single point with band energies (13 atoms, 256 k-points, bands at 6 k-points, spin-polarised): 9 s on 16 vCPUs (AMD EPYC)."]}}